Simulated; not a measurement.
{"formula": "C15H12Cl4N4S4", "space_group": "C2/c", "property": "Bader charges", "method": {"name": "r²SCAN+rVV10, with Bader's analysis of the density", "program": "our DFT code", "known_error": "In our tests on over 100 crystals, our DFT code's and VASP's mean charges of an element differed by 0.01 e in the median, and by about 0.3 e at most, in perchlorates, where our DFT code's match a calculation with all the electrons."}, "notes": ["Sites are numbered by element in the order of the structure's list, and are given only where an element's atoms differ by 0.05 e or more.", "A Bader charge is not an oxidation state: in a salt it's usually smaller, and in an alloy it also counts how the atoms share the space.", "Our own script averages the atoms' charges, and gives any maximum of the density on a bond between two like atoms of a non-metal or metalloid to those atoms."], "caution": "The crystal's structure or ground state is in some doubt; see the notes after the results.", "structure": {"cell": {"a": 25.213, "b": 10.888, "c": 7.454, "beta": 104.16}, "sites": [["C", "4e", 0, 0.0756, 0.25], ["C", "8f", 0.1626, 0.3491, 0.6108], ["C", "8f", 0.1639, 0.1471, 0.2611], ["C", "8f", 0.1912, 0.2382, 0.1881], ["C", "8f", 0.1933, 0.0567, 0.3757], ["C", "8f", 0.2224, 0.3515, 0.6551], ["C", "8f", 0.25, 0.4426, 0.5814], ["C", "8f", 0.2479, 0.2389, 0.2293], ["H", "8f", 0.0163, 0.1309, 0.1545], ["H", "8f", 0.1196, 0.1475, 0.2285], ["H", "8f", 0.1679, 0.3088, 0.1002], ["H", "8f", 0.172, 0.0142, 0.9326], ["H", "8f", 0.2267, 0.5115, 0.4901], ["H", "8f", 0.2302, 0.1903, 0.8247], ["N", "8f", 0.1331, 0.4256, 0.4811], ["N", "8f", 0.1362, 0.2713, 0.6971], ["S", "8f", 0.069, 0.4131, 0.443], ["S", "8f", 0.071, 0.2779, 0.6348], ["Cl", "8f", 0.0451, 0.333, 0.0437], ["Cl", "8f", 0.0541, 0.0157, 0.8818]], "relaxed_in": "r²SCAN+rVV10", "starting_structure": "a measured one from the Crystallography Open Database"}, "values": {"mean_charges_e": {"C": 0.14, "H": 0.09, "N": -1.35, "S": 1.0, "Cl": -0.43}, "charges_of_unlike_sites_e": {"C1": 0.19, "C2": 1.1, "C3": -0.05, "C4": -0.03, "C5": -0.02, "C6": 0.0, "C7": -0.03, "C8": -0.03, "H1": 0.15, "H2": 0.07, "H3": 0.08, "H4": 0.07, "H5": 0.07, "H6": 0.08, "S1": 1.07, "S2": 0.94, "Cl1": -0.61, "Cl2": -0.25}, "mean_basin_volumes_Å3": {"C": 10.5, "H": 6.1, "N": 17.4, "S": 19.4, "Cl": 29.4}}, "ground_state": {"method": "r²SCAN+rVV10", "program": "our DFT code", "energy_above_hull_meV_per_atom": 326, "magnetic_order": "none"}, "notes_on_the_results": {"notes": ["The remaining notes are on the crystal's structure and ground state.", "In our tests on crystals of molecules, so narrow a gap in r²SCAN+rVV10 was typically 25 to 40% narrower than HSE06's, which may itself be too narrow."]}, "run_times": {"this_property": ["Our DFT code, r²SCAN+rVV10 single point with Bader charges (78 atoms, 48 k-points): 93 s on 16 vCPUs (Intel Xeon)."]}}